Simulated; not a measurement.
{"material": "ZrO2 with Al on 6.25% of the cation sites, Gd on 6.25% of the cation sites and compensating vacancies on 3.12% of the O sites, stress-free", "series": ["ZrO2 with 2 X on cation sites, 2 Gd on cation sites and 2 anion vacancies, in a cell of 32 formula units, stress-free: the element X changes", "ZrO2 with 2 Al on cation sites, 2 X on cation sites and 2 anion vacancies, in a cell of 32 formula units, stress-free: the element X changes", "Fluorite oxides with 2 Al on cation sites, 2 Gd on cation sites and 2 anion vacancies, in a cell of 32 formula units, stress-free: the host changes", "ZrO2 with n Al on cation sites, n Gd on cation sites and n anion vacancies, in a cell of 32 formula units, stress-free: the number n changes"], "method": "Plane-wave PAW DFT in our DFT code, with static nuclei, in a neutral periodic cell of 32 formula units, Zr28Al2Gd2O62. Structures were searched with the learned potential PET-MAD, which also proposed the steps, and relaxed on r²SCAN+rVV10's forces at the k-point (¼, ¼, ¼). Values in r²SCAN, PBEsol and LDA are each relaxed again in that functional, on its own lattice, and HSE06's are single points on the r²SCAN+rVV10 structures. Energies, gaps and charges are taken on four k-points that include Γ, after a search for lower electronic states, which also tries spin in the main method, and in the others if the gap is narrow. A gap is between the last filled and the first empty level there, a defect's included. The smooth cutoff is centred at 570 eV, or 510 eV in HSE06. The cell's edges are free and its angles held, but for the monoclinic phase's own. The polar phase's long axis is a, its polar and spacer layers alternate along b, and its polar axis is c. Space groups are those of the pure oxides. Each phase was tested for a plateau by relaxing its atoms further, towards 0.001 eV/Å, and then its cell if they moved, and any fall of over 0.5 meV per formula unit was kept. The cations are in one fixed quasi-random arrangement. The 4f shell of Gd is held in the core. Coordinations are Hoppe's effective ones, with their weighted bond lengths. PET-MAD tried each compensating vacancy or guest anion on each site in turn, separately in each stress-free phase. With several such vacancies that reaches only a few of their arrangements, so a phase's lowest one may lie several to tens of meV per formula unit under the one that is given. The search for the tetragonal phase leans against forms in which Hf and Zr lose their eighth bond, and of two searches for a sevenfold phase, one that keeps it whole is preferred to one that half collapses. Two cells' levels are lined up by the mean electrostatic potential at their O atoms. There is no vibrational, surface or interface energy.", "known_errors": ["The checks against measurements give mean differences, for r²SCAN+rVV10 unless another method is named. Our marks were set beforehand. A value's is in brackets, and changes between compositions or stresses have to be within 50% of their size, with 80% going the right way.", "The polar phase's lattice constants, against measured ones of HfO2 with Ce, Y or Zr and of ZrO2: 0.6% off on 16 values (mark 1%). This met our marks.", "The HSE06 gap, against a film of Hf0.5Zr0.5O2: 6% too high on 1 value (mark 10%). This met our marks.", "The tetragonal phase's energy over the monoclinic's at 0 K, against the heats of that change in hot HfO2 and ZrO2: 28% too high on 2 values (mark 30%); the change is 98% off. This missed our marks.", "Whether the dopants with which one lab found a high remanent polarisation (Y, La, Sr, Ba, Nd, Sm and Er) favour polar over monoclinic HfO2, at 6.25%, more than those with a low one (Al, Ga, In, Mg, Co and Ni): 42 of 42 pairs go the right way. This met our marks. The order within either group wasn't tested.", "Which way HfO2's phases move with more Y, Sr, Ba, Mg or Ce, against experiment: 5 of 6 go the right way. This met our marks. The wrong one is Mg's.", "Other dopants weren't checked, nor the effects of vacancies or strain.", "VASP's r²SCAN+rVV10 differs by 6% on 23 energies (of 36 meV per formula unit on average).", "In undoped crystals, on 33 energies (of 47 meV per formula unit on average), the differences from the RPA are 6% for r²SCAN+rVV10, 33% for r²SCAN, 13% for PBEsol, 35% for LDA and 50% for HSE06.", "A doped cell's stress-free phases are searched twice, the second time harder. So a lower form may remain.", "Another quasi-random arrangement of the dopants changed 84 energies between phases by 24% on average, and 28 meV per formula unit at most."], "doubts": ["Some of these results are doubtful; see the notes after them."], "energy_over_the_polar_phase_meV_per_formula_unit": {"monoclinic (P2₁/c)": {"r²SCAN+rVV10": -33.5, "r²SCAN": -46.7, "PBEsol": -49.8, "LDA": -39.6, "HSE06": -56.2, "methods_agree_on_the_sign": "yes"}, "antipolar orthorhombic (Pbca)": {"r²SCAN+rVV10": -22.7, "r²SCAN": -16.0, "PBEsol": -20.0, "LDA": -26.0, "HSE06": -12.5, "methods_agree_on_the_sign": "yes"}, "tetragonal (P4₂/nmc)": {"r²SCAN+rVV10": -63.0, "r²SCAN": -53.9, "PBEsol": -58.8, "LDA": -80.5, "HSE06": -53.5, "methods_agree_on_the_sign": "yes"}}, "lowest_of_these": {"r²SCAN+rVV10": "tetragonal", "r²SCAN": "tetragonal", "PBEsol": "tetragonal", "LDA": "tetragonal", "HSE06": "monoclinic"}, "r²SCAN+rVV10_over_the_polar_phase_in_two_other_quasi_random_arrangements_searched_once_meV_per_formula_unit": [{"monoclinic": -22.0, "antipolar": -18.5, "tetragonal": -30.1}, "no polar phase was found"], "changes": {"from": "ZrO2, stress-free", "the monoclinic (P2₁/c) phase's energy over the polar phase's, in meV per formula unit": {"r²SCAN+rVV10": 0.7, "r²SCAN": 3.7, "PBEsol": 2.9, "LDA": -0.1, "HSE06": 6.5, "methods_agree_on_the_sign": "too close to tell"}, "the antipolar orthorhombic (Pbca) phase's energy over the polar phase's, in meV per formula unit": {"r²SCAN+rVV10": -8.9, "r²SCAN": -6.0, "PBEsol": -8.8, "LDA": -12.8, "HSE06": -5.1, "methods_agree_on_the_sign": "yes"}, "the tetragonal (P4₂/nmc) phase's energy over the polar phase's, in meV per formula unit": {"r²SCAN+rVV10": -89.8, "r²SCAN": -84.3, "PBEsol": -84.8, "LDA": -90.6, "HSE06": -85.2, "methods_agree_on_the_sign": "yes"}, "the polar phase's gap, in eV": {"r²SCAN+rVV10": -0.6, "r²SCAN": -0.51, "PBEsol": -0.48, "LDA": -0.58, "HSE06": -0.62, "methods_agree_on_the_sign": "yes"}, "the polar phase's last filled and first empty levels, in eV": {"HSE06": [0.06, -0.55]}}, "phases": {"polar orthorhombic (Pca2₁)": {"search": "PET-MAD relaxed 387 starts, of which 154 kept this phase, and r²SCAN+rVV10 refined 17.", "r²SCAN+rVV10": {"a_b_c_A": [5.284, 5.075, 5.093], "volume_per_cation_site_A3": 34.15, "by_element": {"Al": {"coordination": 5.3, "bond_A": 1.918, "bader_charge_e": 2.58}, "Zr": {"coordination": 6.4, "bond_A": 2.133, "bader_charge_e": 2.68}, "Gd": {"coordination": 6.2, "bond_A": 2.283, "bader_charge_e": 2.19}, "O": {"coordination": 3.2, "bond_A": 2.12, "bader_charge_e": -1.36}}, "mean_anion_shifts_from_fluorite_A": {"tetragonal_along_a": 0.366, "polar_along_c": 0.233, "antipolar_along_c": 0.266}, "rms_shift_from_the_pure_phase_A": 0.18}, "r²SCAN": {"a_b_c_A": [5.304, 5.086, 5.108]}, "PBEsol": {"a_b_c_A": [5.27, 5.065, 5.083]}, "LDA": {"a_b_c_A": [5.219, 5.031, 5.042]}, "gap_eV": {"r²SCAN+rVV10": 3.8, "r²SCAN": 3.89, "PBEsol": 3.39, "LDA": 3.32, "HSE06": 4.9}, "lowest_sites_found": [{"what": "anion vacancy", "bonded_sites": ["Al", "Zr", "Zr"], "nearest_dopant_A": 2.0, "nearest_vacancy_A": 2.8}, {"what": "anion vacancy", "bonded_sites": ["Al", "Gd", "Zr", "Zr"], "nearest_dopant_A": 2.2, "nearest_vacancy_A": 2.8}]}, "monoclinic (P2₁/c)": {"search": "PET-MAD relaxed 171 starts, of which 169 kept this phase, and r²SCAN+rVV10 refined 12.", "r²SCAN+rVV10": {"a_b_c_A": [5.302, 5.133, 5.212], "angles_deg": [90.0, 90.0, 98.8], "volume_per_cation_site_A3": 35.04, "by_element": {"Al": {"coordination": 5.2, "bond_A": 1.92, "bader_charge_e": 2.59}, "Zr": {"coordination": 6.5, "bond_A": 2.133, "bader_charge_e": 2.67}, "Gd": {"coordination": 6.8, "bond_A": 2.303, "bader_charge_e": 2.2}, "O": {"coordination": 3.3, "bond_A": 2.121, "bader_charge_e": -1.36}}}, "r²SCAN": {"a_b_c_A": [5.36, 5.168, 5.191], "angles_deg": [90.0, 90.0, 99.2]}, "PBEsol": {"a_b_c_A": [5.311, 5.136, 5.192], "angles_deg": [90.0, 90.0, 99.3]}, "LDA": {"a_b_c_A": [5.245, 5.085, 5.166], "angles_deg": [90.0, 90.0, 99.1]}, "gap_eV": {"r²SCAN+rVV10": 3.88, "r²SCAN": 3.93, "PBEsol": 3.45, "LDA": 3.43, "HSE06": 5.0}, "last_filled_and_first_empty_levels'_shifts_from_the_polar_phase_eV": {"HSE06": [-0.01, 0.09]}, "lowest_sites_found": [{"what": "anion vacancy", "bonded_sites": ["Al", "Zr", "Zr"], "nearest_dopant_A": 2.1, "nearest_vacancy_A": 2.8}, {"what": "anion vacancy", "bonded_sites": ["Al", "Zr", "Zr"], "nearest_dopant_A": 2.0, "nearest_vacancy_A": 2.8}]}, "antipolar orthorhombic (Pbca)": {"search": "PET-MAD relaxed 171 starts, of which 171 kept this phase, and r²SCAN+rVV10 refined 18.", "r²SCAN+rVV10": {"a_b_c_A": [5.22, 5.065, 5.089], "volume_per_cation_site_A3": 33.64, "by_element": {"Al": {"coordination": 5.5, "bond_A": 1.933, "bader_charge_e": 2.6}, "Zr": {"coordination": 6.6, "bond_A": 2.139, "bader_charge_e": 2.68}, "Gd": {"coordination": 6.4, "bond_A": 2.31, "bader_charge_e": 2.21}, "O": {"coordination": 3.3, "bond_A": 2.127, "bader_charge_e": -1.36}}}, "r²SCAN": {"a_b_c_A": [5.238, 5.075, 5.104]}, "PBEsol": {"a_b_c_A": [5.212, 5.052, 5.079]}, "LDA": {"a_b_c_A": [5.164, 5.018, 5.039]}, "gap_eV": {"r²SCAN+rVV10": 4.22, "r²SCAN": 4.23, "PBEsol": 3.72, "LDA": 3.72, "HSE06": 5.34}, "last_filled_and_first_empty_levels'_shifts_from_the_polar_phase_eV": {"HSE06": [-0.08, 0.36]}, "lowest_sites_found": [{"what": "anion vacancy", "bonded_sites": ["Al", "Zr", "Zr"], "nearest_dopant_A": 2.1, "nearest_vacancy_A": 4.8}, {"what": "anion vacancy", "bonded_sites": ["Al", "Gd", "Zr", "Zr"], "nearest_dopant_A": 2.2, "nearest_vacancy_A": 4.8}]}, "tetragonal (P4₂/nmc)": {"search": "PET-MAD relaxed 171 starts, of which 171 kept this phase, and r²SCAN+rVV10 refined 18.", "r²SCAN+rVV10": {"a_b_c_A": [5.134, 5.123, 5.08], "volume_per_cation_site_A3": 33.41, "by_element": {"Al": {"coordination": 4.0, "bond_A": 1.836, "bader_charge_e": 2.58}, "Zr": {"coordination": 6.7, "bond_A": 2.15, "bader_charge_e": 2.69}, "Gd": {"coordination": 7.8, "bond_A": 2.363, "bader_charge_e": 2.23}, "O": {"coordination": 3.2, "bond_A": 2.128, "bader_charge_e": -1.37}}, "rms_shift_from_the_pure_phase_A": 0.24, "share_of_Hf_and_Zr_with_eight_bonds_of_those_that_vacancies_allow": 0.86}, "r²SCAN": {"a_b_c_A": [5.155, 5.136, 5.09]}, "PBEsol": {"a_b_c_A": [5.119, 5.108, 5.069]}, "LDA": {"a_b_c_A": [5.062, 5.067, 5.034]}, "gap_eV": {"r²SCAN+rVV10": 4.38, "r²SCAN": 4.37, "PBEsol": 3.89, "LDA": 3.9, "HSE06": 5.51}, "last_filled_and_first_empty_levels'_shifts_from_the_polar_phase_eV": {"HSE06": [-0.05, 0.56]}, "lowest_sites_found": [{"what": "anion vacancy", "bonded_sites": ["Al", "Zr", "Zr", "Zr"], "nearest_dopant_A": 2.4, "nearest_vacancy_A": 5.7}, {"what": "anion vacancy", "bonded_sites": ["Zr", "Zr", "Zr", "Zr"], "nearest_dopant_A": 4.1, "nearest_vacancy_A": 5.7}]}, "non-polar orthorhombic (Pbcn)": {"search": "PET-MAD relaxed 387 starts, of which 0 kept this phase, and r²SCAN+rVV10 refined 2.", "not_found": "In r²SCAN+rVV10 it relaxed to a structure nearer to the tetragonal phase. It ended 0.28 Å rms from the pure tetragonal phase, with 1 atom over 0.7 Å from its sites, and 17% of the way to the polar phase. That end lies at -44.0 meV per formula unit from the polar phase."}}, "r²SCAN+rVV10_structure_of_the_polar_phase": {"cell_A": [[10.568, 0.0, 0.0], [0.0, 10.151, 0.0], [0.0, 0.0, 10.186]], "fractional_positions": {"Al": "0.0292 0.9935 0.0173; 0.5555 0.5287 0.5232", "Zr": "0.0095 0.0089 0.4968; 0.9824 0.2340 0.2391; 0.9770 0.2353 0.7555; 0.0102 0.5104 0.0009; 0.0155 0.5090 0.5064; 0.9854 0.7391 0.2480; 0.9853 0.7512 0.7611; 0.2355 0.0043 0.2512; 0.2237 0.0054 0.7605; 0.2591 0.2367 0.0019; 0.2477 0.2324 0.5105; 0.2277 0.4979 0.7541; 0.2635 0.7391 0.0005; 0.2587 0.7531 0.5139; 0.5115 0.0041 0.9855; 0.5133 0.0147 0.4931; 0.4912 0.2286 0.2267; 0.4828 0.2506 0.7448; 0.5141 0.5071 0.9984; 0.4956 0.7534 0.2454; 0.7409 0.0077 0.2404; 0.7285 0.0146 0.7387; 0.7629 0.2408 0.9949; 0.7643 0.2485 0.4907; 0.7285 0.5068 0.2534; 0.7425 0.5059 0.7566; 0.7646 0.7488 0.0001; 0.7691 0.7496 0.4991", "Gd": "0.2326 0.5019 0.2487; 0.4919 0.7379 0.7427", "O": "0.1373 0.1331 0.1267; 0.1086 0.1467 0.3774; 0.1265 0.1400 0.6338; 0.0925 0.1249 0.8846; 0.0658 0.3968 0.1657; 0.1927 0.4074 0.4427; 0.0640 0.4017 0.6777; 0.1735 0.3980 0.9234; 0.1255 0.6477 0.1223; 0.1173 0.6494 0.3840; 0.1437 0.6372 0.6330; 0.1124 0.6385 0.8771; 0.0675 0.9084 0.1799; 0.1847 0.9208 0.4314; 0.0663 0.9039 0.6688; 0.1733 0.9026 0.9336; 0.3865 0.0909 0.1215; 0.3679 0.1399 0.3735; 0.3799 0.1069 0.6224; 0.3539 0.1090 0.8731; 0.3264 0.3258 0.1726; 0.3173 0.3419 0.6714; 0.4281 0.3401 0.9265; 0.3934 0.6105 0.1341; 0.3997 0.6078 0.5513; 0.3601 0.5979 0.8725; 0.3149 0.8361 0.1822; 0.4234 0.8491 0.4153; 0.3081 0.8416 0.6813; 0.4225 0.8411 0.9325; 0.6348 0.1363 0.1132; 0.6154 0.1426 0.3632; 0.6296 0.1563 0.6141; 0.6023 0.1391 0.8646; 0.5681 0.4029 0.1723; 0.6520 0.4054 0.4307; 0.5593 0.4226 0.6760; 0.6747 0.4000 0.9204; 0.6393 0.6414 0.1293; 0.6002 0.6374 0.3783; 0.6552 0.6356 0.6221; 0.6210 0.6357 0.8835; 0.5757 0.9052 0.1611; 0.6783 0.9051 0.4124; 0.5700 0.9188 0.6569; 0.6745 0.9026 0.9104; 0.8939 0.0969 0.1067; 0.8632 0.1076 0.3664; 0.8795 0.1098 0.6157; 0.8420 0.1246 0.8580; 0.8121 0.3332 0.1802; 0.9282 0.3490 0.4193; 0.8151 0.3475 0.6649; 0.9210 0.3521 0.9191; 0.8822 0.6001 0.1301; 0.8590 0.6078 0.3799; 0.8975 0.6140 0.6316; 0.8645 0.6163 0.8800; 0.8182 0.8371 0.1799; 0.9332 0.8441 0.4239; 0.8185 0.8470 0.6739; 0.9319 0.8579 0.9353"}}, "notes_on_the_results": {"doubts": ["Of two searches for the stress-free polar phase, before any neutral vacancy was added, the less distorted cell was kept, which lay 14% of the way to another phase or variant. The other, at 27%, was 7 meV per formula unit lower in r²SCAN+rVV10."]}, "run_times": ["one phase's search with PET-MAD, and its r²SCAN+rVV10 relaxations in our DFT code, 20 runs (94 atoms): 823 to 8,269 s each on 8 vCPUs (AMD EPYC, AMD EPYC 9755, Intel Xeon).", "tighter r²SCAN+rVV10 relaxations of the phases in our DFT code, 11 runs (94 atoms): 43 to 222 s each on 8 vCPUs (AMD EPYC, AMD EPYC 9755, Intel Xeon).", "r²SCAN+rVV10 single points in our DFT code, with a search for lower electronic states and Bader charges (94 atoms): 2,256 s on 8 vCPUs (Intel Xeon).", "the phases, bands and saddle relaxed again in r²SCAN, in our DFT code, with steps from PET-MAD (94 atoms): 269 s on 8 vCPUs (AMD EPYC).", "tighter r²SCAN relaxations of the phases in our DFT code (94 atoms): 184 s on 8 vCPUs (AMD EPYC).", "r²SCAN single points in our DFT code, with a search for lower electronic states (94 atoms): 828 s on 8 vCPUs (Intel Xeon).", "the phases, bands and saddle relaxed again in PBEsol, in our DFT code, with steps from PET-MAD (94 atoms): 204 s on 8 vCPUs (AMD EPYC).", "tighter PBEsol relaxations of the phases in our DFT code (94 atoms): 140 s on 8 vCPUs (AMD EPYC).", "PBEsol single points in our DFT code, with a search for lower electronic states (94 atoms): 174 s on 8 vCPUs (AMD EPYC).", "the phases, bands and saddle relaxed again in LDA, in our DFT code, with steps from PET-MAD (94 atoms): 149 s on 8 vCPUs (AMD EPYC).", "tighter LDA relaxations of the phases in our DFT code (94 atoms): 218 s on 8 vCPUs (Intel Xeon).", "LDA single points in our DFT code, with a search for lower electronic states (94 atoms): 184 s on 8 vCPUs (AMD EPYC).", "HSE06 single points in our DFT code, with a search for lower electronic states (94 atoms): 2,750 s on 16 vCPUs (Intel Xeon).", "r²SCAN+rVV10 single points in our DFT code, with a search for lower electronic states (94 atoms): 164 s on 8 vCPUs (AMD EPYC)."]}